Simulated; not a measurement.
{"title": "On fluorinated rutile SnO₂(110), with 9.3 F per nm², one Sn atom takes 2 dmae in exchange for the surface's halide", "sort": "ligand exchange", "process": "A model of a step in thermal atomic layer etching. Materials and reagents are varied systematically, so this pair needn't be a known or workable etch.", "surface": "fluorinated rutile SnO₂(110), with 9.3 F per nm². The reacting atom is one of the top Sn atoms, chosen for its bonds to F. It starts with 5 O and 1 F as neighbours, of which 1 F is terminal.", "notation": "Each energy is that of its equation's right side less the left, so it's negative where energy is released. What isn't in square brackets is a gas. dmae is 2-dimethylaminoethoxide.", "series": [{"series": "On fluorides and fluorinated surfaces, a metal atom takes 2 dmae in exchange for the surface's halide", "what_changes": "the surface", "here": "fluorinated rutile SnO₂(110), with 9.3 F per nm²"}, {"series": "On fluorinated rutile SnO₂(110), with 9.3 F per nm², one Sn atom takes 2 of an anionic ligand in exchange for the surface's halide", "what_changes": "the ligand", "here": "dmae"}, {"series": "On fluorinated rutile SnO₂(110), with 9.3 F per nm², one Sn atom takes one dmae after another", "what_changes": "their number", "here": 2}], "method": {"slab": "The slab was cut from the bulk crystal, with 4 trilayers, of which the lowest 2 are held. Some of the top layer's O were each exchanged for two F, at places that were sought with the learned potential PET-MAD and ranked in r²SCAN+rVV10. Its back has the same ending, which is held too. For this record DFT relaxed all but the 78 held atoms of the slab's 156 (Sn₄₈O₈₄F₂₄), in a periodic cell of 11.71 by 11.71 Å at 70° (1.29 nm²) that is 35 Å high.", "dft": "Plane-wave PAW DFT in our DFT code, with a cutoff of 570 eV (around which the plane waves fade out), the Γ point alone, Gaussian smearing of 0.02 eV and a dipole correction. Each gas is one molecule in a box, at the same cutoff. Structures were converged on r²SCAN+rVV10's own forces, to 0.03 eV/Å unless a doubt says otherwise, by our optimiser, in which a learned potential only chooses the next point. Each energy is then a single point with a search for lower electronic states, magnetic ones included. The values in HSE06-D3(BJ), rev-vdW-DF2, RPBE and ωB97M-V are such single points on r²SCAN+rVV10's structures, and not those methods' own minima or saddles. RPBE has no dispersion term, so can put a state that dispersion binds, as it does a large adsorbed molecule, far too high.", "search": "Each changed surface was searched with the potential PET-MAD-S 1.6, learned from r²SCAN without spin, with D3(BJ) added, in 192 to 768 relaxations from random starts, short hot dynamics, ligands placed anew and hops of anions. Only forms in which every ligand is whole and bonded to the reacting atom, and no other metal atom has moved by over 1.6 Å, were counted. Those counts include a deeper search, from new starts and with more moves of anions, for the surface with 2 dmae on its Sn atom and 2 F fewer and the surface without its Sn atom and 4 F. The vacancy was also searched without the limit on moves, which gained 0.1 eV at most. More starts were then made from these states' forms and their relatives' (with other ligands, or more or fewer, on this slab or a like one), and most were first relaxed and ranked with a second learned potential. Such a start led DFT to the given form of [the surface with 2 dmae on its Sn atom and 2 F fewer]. This record's counts and times leave out that ranking, and the starts that weren't kept. Molecules' shapes and spins were searched with the learned potential OrbMol-v2. DFT relaxed the lowest one or few of each, and its own lowest is given. A lower form may exist."}, "known_errors": ["This sort missed our check against the temperatures at which chlorosilanes and TiCl₄ begin to etch fluoride powders, which tests only an order. Over 17 cases, the energy of an atom's whole removal from one flat face in r²SCAN+rVV10 put 28 of 38 like pairs (74%) in the measured order, where the mark was 75% and chance gives 50%. Those cases rest on seven slabs, and no other ligand or sort of surface was tested.", "A search with twice the effort and another seed led DFT to a form of one of the changed surfaces over 0.1 eV lower in 11 of 46 repeated cases (by up to 1.33 eV). Those repeats were made without any deeper search. On halides, slabs with 1.5 to 2.1 times the atoms changed 12 cases' energies by 0.076 eV on average (2.1% of their mean size), and by at most 0.22. VASP, on the same structures and where it found the same total moments, changed 26 cases' energies by 0.035 eV on average (1.3% of their mean size), and by at most 0.18. A finer k-mesh changed 24 cases' energies by 0.007 eV on average (0.2% of their mean size), and by at most 0.08.", "With two or more ligands on the atom, one search alone can miss a far lower form. ", "Molecules and crystals passed our check of the changes between like cases, against measured or tabulated enthalpies, which include the vibrations that these energies lack. r²SCAN+rVV10's mean errors, with their shares of the enthalpies' mean size, were 0.17 eV (5%) for 19 sublimations of halides, 0.10 eV (9%) for 13 gaseous dimers and adducts, 0.31 eV (33%) for 9 gas reactions that each exchange two to four F for Cl (half of it from InF₃ alone) and 0.33 eV (35%) for 4 reactions that form gaseous acetylacetonates. In the first two groups its values mostly lie above the enthalpies. On r²SCAN+rVV10's structures the four shares were 4, 8, 50 and 52% in HSE06-D3(BJ); 11, 10, 39 and 46% in rev-vdW-DF2; 43, 42, 41 and 53% in RPBE; 4, 5, 35 and 24% in ωB97M-V.", "Energies are electronic ones, extrapolated to no smearing, with no zero-point, thermal or entropy terms and no spin–orbit coupling. They hold for this slab and coverage, and the slab's size wasn't varied for this case.", "These are differences between minima. No barrier was calculated, nor any decomposition of the ligands, and each gas is the one written molecule, though some would condense or form larger ones."], "doubts": ["Binding on this face changes with the number of layers. On the bare slab, split water is bound about 0.1 eV (6%) more weakly than with five or six.", "Some of these results are doubtful; see the notes after them."], "values": [{"quantity": "energy to take up the last ligand from its acid", "definition": "[the surface with 1 dmae on its Sn atom and 1 F fewer] + Hdmae → [the surface with 2 dmae on its Sn atom and 2 F fewer] + HF", "eV": {"r²SCAN+rVV10": 1.17, "HSE06-D3(BJ)": 0.99, "rev-vdW-DF2": 1.3, "RPBE": 2.42}, "agreement": "The 3 methods with dispersion agree on the sign, and span 0.31 eV, or 26% of r²SCAN+rVV10's value. RPBE, without dispersion, has the same sign as r²SCAN+rVV10."}, {"quantity": "energy for the atom to leave with its ligands", "definition": "[the surface with 2 dmae on its Sn atom and 2 F fewer] → [the surface without its Sn atom and 4 F] + SnF₂(dmae)₂", "eV": {"r²SCAN+rVV10": 4.14, "HSE06-D3(BJ)": 4.11, "rev-vdW-DF2": 3.29, "RPBE": 0.45, "ωB97M-V": 4.37}, "agreement": "The 4 methods with dispersion agree on the sign, and span 1.08 eV, or 26% of r²SCAN+rVV10's value. RPBE, without dispersion, has the same sign as r²SCAN+rVV10."}, {"quantity": "energy for the atom to leave as its plain halide", "definition": "[the starting surface] → [the surface without its Sn atom and 4 F] + SnF₄", "eV": {"r²SCAN+rVV10": 5.96, "HSE06-D3(BJ)": 5.73, "rev-vdW-DF2": 4.69, "RPBE": 2.67, "ωB97M-V": 5.98}, "agreement": "The 4 methods with dispersion agree on the sign, and span 1.29 eV, or 22% of r²SCAN+rVV10's value. RPBE, without dispersion, has the same sign as r²SCAN+rVV10."}, {"quantity": "energy of the whole removal from this site", "definition": "[the starting surface] + 2 Hdmae → [the surface without its Sn atom and 4 F] + SnF₂(dmae)₂ + 2 HF", "eV": {"r²SCAN+rVV10": 4.61, "HSE06-D3(BJ)": 4.59, "rev-vdW-DF2": 3.55, "RPBE": 2.47, "ωB97M-V": 4.69}, "agreement": "The 4 methods with dispersion agree on the sign, and span 1.14 eV, or 25% of r²SCAN+rVV10's value. RPBE, without dispersion, has the same sign as r²SCAN+rVV10."}], "notes": ["In the search for the surface with 1 dmae on its Sn atom and 1 F fewer, the learned potential met a form 0.79 eV below its own lowest, in which a ligand broke up or bonded to another atom than a metal's, and which DFT didn't calculate. That form was passed over, so the state may be metastable.", "In the search for the surface with 2 dmae on its Sn atom and 2 F fewer, the learned potential met a form 2.83 eV below the given one, in which a ligand broke up or bonded to another atom than a metal's, and which DFT didn't calculate. That form was passed over, so the state may be metastable.", "With 2 dmae, 2 of the surface's own O have changed site. That state's energy includes this, on which the methods can differ much.", "With 2 dmae, the Sn atom has moved 3.8 Å from its site, and is already partly removed.", "HSE06-D3(BJ)'s values are less sure, since the program warned of the surface with 1 dmae on its Sn atom and 1 F fewer (gap may close)."], "states": {"about": "All of these are r²SCAN+rVV10's, unless a key names another method. An atom's number is its place in the cell, and a bonded neighbour is any atom within about 1.3 times the sum of the covalent radii. Atoms' moments are Hirshfeld's. A slab's gap and edges are those of the whole thin slab at its k-points, surface states and underside included, so they aren't the material's own. Where a molecule has no bound empty level, its LUMO is a state of its box. The dipole is the whole cell's, and is positive where its positive end is on top. Numbers differ from state to state. Positions are those of the reacting atom, its ligands and their bonded neighbours, or of the atoms around a vacancy, with the vacuum along +z.", "each": [{"state": "the starting surface", "formula": "Sn₄₈O₈₄F₂₄", "bonded_neighbours_Å": {"Sn139": "F151 1.90, O109 2.09, O123 2.09, O131 2.09, O127 2.09, O121 2.09"}, "bonds_that_tie_it_to_the_surface_Å": {"Sn139": [2.09, 2.09, 2.09, 2.09, 2.09]}, "bader_charges_e": {"Sn139": 2.65}, "gap_eV": {"r²SCAN+rVV10": 2.17, "HSE06-D3(BJ)": 3.29}, "band_edges_from_the_vacuum_eV": {"r²SCAN+rVV10": {"highest_filled": -9.93, "lowest_empty": -7.76}, "HSE06-D3(BJ)": {"highest_filled": -10.93, "lowest_empty": -7.64}}, "dipole_e_Å": -0.01, "positions_Å": "O109 7.16 0.92 16.07; O121 9.24 0.74 18.04; O123 6.62 -1.09 18.04; O127 5.08 1.10 18.04; O131 7.70 2.94 18.04; Sn139 7.16 0.92 18.15; F151 7.16 0.92 20.05"}, {"state": "the surface with 1 dmae on its Sn atom and 1 F fewer", "formula": "Sn₄₈C₄H₁₀NO₈₅F₂₃", "other_starts_relaxed_by_dft_lie_higher_by_eV": [0.0, 0.0], "bonded_neighbours_Å": {"Sn139": "O156 1.98, O109 2.07, O123 2.09, O127 2.09, O121 2.09, O131 2.10"}, "bonds_that_tie_it_to_the_surface_Å": {"Sn139": [2.07, 2.09, 2.09, 2.09, 2.1]}, "ligands'_bonds_to_metal_atoms_Å": ["dmae: O156–Sn139 1.98"], "rise_from_its_starting_place_Å": 0.0, "bader_charges_e": {"Sn139": 2.6, "O156": -1.2, "N159": -1.05, "sum over the ligands": 0.1}, "moments_muB": {"cell": -0.02, "N159": -0.42}, "gap_eV": {"r²SCAN+rVV10": 0.06, "HSE06-D3(BJ)": 0.17}, "dipole_e_Å": 2.09}, {"state": "the surface with 2 dmae on its Sn atom and 2 F fewer", "formula": "Sn₄₈C₈H₂₀N₂O₈₆F₂₂", "other_starts_relaxed_by_dft_lie_higher_by_eV": [0.62, 0.68, 0.68, 0.89], "bonded_neighbours_Å": {"Sn139": "F146 1.93, O155 1.98, O127 2.11, O171 2.20, O131 2.20, N174 2.29"}, "bonds_that_tie_it_to_the_surface_Å": {"Sn139": [2.11, 2.2]}, "ligands'_bonds_to_metal_atoms_Å": ["dmae: O155–Sn139 1.98, N158–Sn144 2.38", "dmae: O171–Sn139 2.20, O171–Sn140 2.08, N174–Sn139 2.29"], "rise_from_its_starting_place_Å": 2.5, "bader_charges_e": {"Sn139": 2.55, "O155": -1.17, "N158": -1.07, "O171": -1.21, "N174": -1.1, "sum over the ligands": -0.84}, "gap_eV": {"r²SCAN+rVV10": 1.59, "HSE06-D3(BJ)": 2.6}, "band_edges_from_the_vacuum_eV": {"r²SCAN+rVV10": {"highest_filled": -6.14, "lowest_empty": -4.56}, "HSE06-D3(BJ)": {"highest_filled": -6.98, "lowest_empty": -4.38}}, "dipole_e_Å": 2.3, "positions_Å": "O127 2.87 1.90 19.34; O131 5.21 3.41 19.23; Sn139 4.51 1.89 20.65; Sn140 4.66 -0.94 18.06; Sn144 9.84 2.60 18.19; F146 3.99 3.36 21.78; O155 6.37 1.68 21.29; C156 7.31 1.02 20.44; C157 8.73 1.23 20.95; N158 9.48 2.46 20.54; C159 8.82 3.65 21.12; C160 10.82 2.35 21.17; H161 7.15 -0.06 20.45; H162 7.22 1.33 19.40; H163 9.33 0.38 20.63; H164 8.70 1.24 22.05; H165 8.81 3.55 22.21; H166 7.79 3.71 20.78; H167 9.37 4.54 20.84; H168 11.42 3.23 20.94; H169 10.69 2.25 22.25; H170 11.30 1.45 20.79; O171 4.61 -0.21 20.01; C172 4.56 -1.11 21.12; C173 3.37 -0.71 21.96; N174 3.47 0.72 22.34; C175 4.30 0.90 23.55; C176 2.12 1.28 22.56; H177 5.51 -1.04 21.67; H178 4.43 -2.13 20.77; H179 3.29 -1.33 22.87; H180 2.47 -0.86 21.36; H181 5.28 0.47 23.39; H182 4.40 1.97 23.75; H183 3.80 0.41 24.40; H184 2.21 2.33 22.84; H185 1.55 1.20 21.64; H186 1.62 0.71 23.35"}, {"state": "Hdmae", "formula": "C₄H₁₁NO", "bonded_neighbours_Å": {"H1": "O2 0.97"}, "bader_charges_e": {"H1": 0.57, "O2": -1.14, "N5": -1.05}}, {"state": "HF", "formula": "HF", "bonded_neighbours_Å": {"H1": "F2 0.92"}, "bader_charges_e": {"H1": 0.72, "F2": -0.72}}, {"state": "the surface without its Sn atom and 4 F", "formula": "Sn₄₇O₈₄F₂₀", "other_starts_relaxed_by_dft_lie_higher_by_eV": [0.21, 0.46], "bonded_neighbours_Å": {"O109": "Sn85 1.97, Sn90 1.98", "O121": "Sn135 1.94, Sn143 1.95", "O131": "Sn136 1.94, Sn143 1.95", "O123": "Sn139 1.95, Sn133 1.95", "O127": "Sn139 1.95, Sn134 1.95", "Sn139": "O123 1.95, O127 1.95, O110 2.01, O126 2.16, O129 2.16", "Sn143": "O131 1.95, O121 1.95, O111 2.01, O122 2.11, O132 2.11", "Sn133": "O123 1.95, O128 2.04, O117 2.05, O115 2.06, F144 2.09, F149 2.15"}, "gap_eV": {"r²SCAN+rVV10": 1.68, "HSE06-D3(BJ)": 2.74}, "dipole_e_Å": 1.01, "positions_Å": "O109 7.17 0.92 16.01; O121 9.44 0.78 18.42; O123 6.51 -1.29 18.44; O127 4.86 1.07 18.44; O131 7.81 3.11 18.42; Sn133 7.75 -2.73 18.02; Sn139 4.66 -0.83 18.03; Sn143 9.67 2.67 18.02"}, {"state": "SnF₂(dmae)₂", "formula": "SnC₈H₂₀N₂O₂F₂", "bonded_neighbours_Å": {"Sn1": "F3 1.97, F2 1.97, O4 2.02, O20 2.02, N7 2.27, N23 2.27"}, "bader_charges_e": {"Sn1": 2.54, "F2": -0.77, "F3": -0.77, "O4": -1.19, "N7": -1.11, "O20": -1.19, "N23": -1.11}, "homo_lumo_gap_eV": {"r²SCAN+rVV10": 5.14, "HSE06-D3(BJ)": 6.11}, "positions_Å": "Sn1 8.97 10.07 9.38; F2 7.14 9.34 9.32; F3 8.92 9.81 11.33; O4 10.96 10.43 9.48; C5 11.67 9.26 9.70; C6 11.18 8.15 8.77; N7 9.71 7.98 8.93; C8 9.08 7.46 7.71; C9 9.39 7.10 10.08; H10 12.74 9.43 9.49; H11 11.60 8.93 10.75; H12 11.69 7.20 8.94; H13 11.35 8.47 7.74; H14 9.48 6.47 7.46; H15 9.26 8.16 6.89; H16 8.00 7.39 7.88; H17 8.31 7.12 10.24; H18 9.73 6.08 9.87; H19 9.87 7.48 10.98; O20 8.81 10.66 7.46; C21 7.97 11.78 7.35; C22 8.35 12.82 8.40; N23 8.31 12.20 9.75; C24 6.94 12.19 10.30; C25 9.22 12.87 10.69; H26 8.10 12.24 6.36; H27 6.91 11.51 7.44; H28 9.37 13.14 8.22; H29 7.69 13.70 8.38; H30 6.26 11.70 9.60; H31 6.94 11.61 11.23; H32 6.61 13.21 10.50; H33 10.24 12.81 10.31; H34 8.93 13.92 10.82; H35 9.18 12.35 11.65"}, {"state": "SnF₄", "formula": "SnF₄", "bonded_neighbours_Å": {"Sn1": "F5 1.88, F4 1.88, F2 1.88, F3 1.88"}, "bader_charges_e": {"Sn1": 2.72, "F5": -0.68}}]}, "notes_on_the_results": {"doubts": ["In the surface with 1 dmae on its Sn atom and 1 F fewer one dmae is more a radical than an anion, with a Bader charge of +0.1 and a moment of 0.8 μB.", "In the surface with 1 dmae on its Sn atom and 1 F fewer the gap has closed, or nearly, so electrons have probably moved in a way that this functional and cell describe poorly.", "In the surface with 2 dmae on its Sn atom and 2 F fewer the ligands come within 2.1 Å of their periodic images, so its energy is that of a crowded layer."]}, "run_times": ["r²SCAN+rVV10 relaxation in our DFT code, with the learned potential PET-MAD choosing the steps, 22 runs (151 to 186 atoms): 72 to 1,219 s each on 16 vCPUs (AMD EPYC, AMD EPYC 9755, Intel Xeon).", "r²SCAN+rVV10 single point in our DFT code, with a search for lower electronic states, 21 runs (151 to 186 atoms): 98 to 829 s each on 16 vCPUs (AMD EPYC, AMD EPYC 9755, Intel Xeon, Intel Xeon 6975P-C).", "search for low forms with the learned potential PET-MAD and D3(BJ), 7 runs (151 to 186 atoms): 2,344 to 5,797 s each on 16 vCPUs (AMD EPYC, Intel Xeon).", "search for low forms with the learned potential PET-MAD and D3(BJ) (156 atoms): 2,001 s on 32 vCPUs (Intel Xeon).", "rev-vdW-DF2 single point in our DFT code, with a search for lower electronic states, 5 runs (151 to 186 atoms): 67 to 200 s each on 16 vCPUs (AMD EPYC, AMD EPYC 9755, Intel Xeon).", "RPBE single point in our DFT code, with a search for lower electronic states, 5 runs (151 to 186 atoms): 55 to 136 s each on 16 vCPUs (AMD EPYC, AMD EPYC 9755, Intel Xeon).", "HSE06-D3(BJ) single point in our DFT code, with a search for lower electronic states (156 atoms): 15 s on one H200.", "ωB97M-V single point in our DFT code, with a search for lower electronic states (156 atoms): 35 s on one H200.", "HSE06-D3(BJ) single point in our DFT code, with a search for lower electronic states, 2 runs (171 to 186 atoms): 27 s each on one H100.", "ωB97M-V single point in our DFT code, with a search for lower electronic states (186 atoms): 47 s on one H100.", "search for a molecule's low forms with the learned potential OrbMol-v2, 4 runs (2 to 35 atoms): 13 to 116 s each on 8 vCPUs (AMD EPYC, Intel Xeon).", "r²SCAN+rVV10 relaxation of a molecule in our DFT code, with the learned potential OrbMol-v2 choosing the steps, 4 runs (2 to 35 atoms): 12 to 76 s each on 16 vCPUs (AMD EPYC, Intel Xeon).", "r²SCAN+rVV10 single point of a molecule in our DFT code, with a search for lower electronic states, 3 runs (2 to 17 atoms): 32 to 51 s each on 8 vCPUs (AMD EPYC).", "rev-vdW-DF2 single point of a molecule in our DFT code, with a search for lower electronic states, 3 runs (2 to 17 atoms): 18 to 31 s each on 8 vCPUs (AMD EPYC).", "RPBE single point of a molecule in our DFT code, with a search for lower electronic states, 3 runs (2 to 17 atoms): 9 to 18 s each on 8 vCPUs (AMD EPYC).", "HSE06-D3(BJ) single point of a molecule in our DFT code, with a search for lower electronic states, 2 runs (5 to 17 atoms): 10 to 17 s each on one H200.", "ωB97M-V single point of a molecule in our DFT code, with a search for lower electronic states, 2 runs (5 to 17 atoms): 13 to 19 s each on one H200.", "HSE06-D3(BJ) single point of a molecule in our DFT code, with a search for lower electronic states (2 atoms): 19 s on 8 vCPUs (AMD EPYC).", "ωB97M-V single point of a molecule in our DFT code, with a search for lower electronic states (2 atoms): 66 s on 8 vCPUs (AMD EPYC).", "HSE06-D3(BJ) single point in our DFT code, with a search for lower electronic states, 2 runs (151 atoms): 732 to 964 s each on 16 vCPUs (AMD EPYC, Intel Xeon).", "ωB97M-V single point in our DFT code, with a search for lower electronic states, 2 runs (151 atoms): 1,204 to 1,850 s each on 16 vCPUs (AMD EPYC, Intel Xeon).", "r²SCAN+rVV10 single point of a molecule in our DFT code, with a search for lower electronic states (35 atoms): 61 s on 16 vCPUs (AMD EPYC).", "rev-vdW-DF2 single point of a molecule in our DFT code, with a search for lower electronic states (35 atoms): 62 s on 16 vCPUs (Intel Xeon 6975P-C).", "RPBE single point of a molecule in our DFT code, with a search for lower electronic states (35 atoms): 57 s on 16 vCPUs (Intel Xeon).", "HSE06-D3(BJ) single point of a molecule in our DFT code, with a search for lower electronic states (35 atoms): 15 s on one H100.", "ωB97M-V single point of a molecule in our DFT code, with a search for lower electronic states (35 atoms): 32 s on one H100."]}